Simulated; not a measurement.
{"material": "amorphous Pr₂Si₂O₇ on GaN", "family": "amorphous insulators on GaN and silicon carbide", "design": {"channel": "GaN", "host": "Si", "guest": "Pr", "share": 0.5, "nitrogen": 0}, "what": "one periodic stack of amorphous Pr₂Si₂O₇ and GaN(0001), with two interfaces", "formula": "Ga120Pr20H18N120O79Si20", "method": "Quenched from the melt with the learned potential PET-MAD, and partly relaxed in r²SCAN (our DFT code) with the channel's inner planes held. The barriers use this stack's line-up, HSE06 edges for the channel, and dielectric-dependent PBE0 edges for the vibrating glass. The channel is two mirrored halves, whose backs are capped with hydrogen and face each other across a gap.", "check_against_measurements": {"summary": "Barriers for holes were compared with 18 photoemission values from three groups, mostly of simple oxides on GaN. A change of insulator within one group's values was 0.63 eV off, against 1.03 eV for predicting no change, but among the metal oxides alone it was hardly better than predicting no change. Barriers for electrons failed the same check (1.6 eV off, no better than no change), and oxynitrides, the interface's own dipole and the other properties are unchecked.", "properties": {"barrier for holes": {"bar": "missed, with an error in a change of 0.63 eV, where 0.5 was allowed and predicting no change gives 1.03", "least_change_taken_as_resolved": "0.65 eV"}}, "failed": {"barrier for electrons": "an error in a change of 1.63 eV, against a bar of 0.50 and 1.60 for predicting no change"}}, "known_limit": "Against 12 measured cases on GaN and SiC, ten of this method's conduction edges were within about 0.8 eV, as often high as low. MgO's was about 3 eV too low, and that of an oxide of Al and Ti 1.5 eV too high. So a change in the barrier for electrons between insulators was no better than predicting none. Where our DFT code holds a lanthanide's 4f shell in the core, it uses pslibrary's PAW files with an added f projector. That projector was set by agreement with VASP, so a repeat in VASP isn't wholly independent.", "caveats": ["The learned potential treated Pr as La. DFT has Pr with its 4f shell in the core, so the edges leave out any 4f levels.", "By our own rule, a cell is partly crystallised if its cations' strongest Bragg peak is over half a perfect crystal's. Glassy ones have 0.15 to 0.4 of it, and some lie between.", "The hybrid's gaps of these glasses can miss those of real films by about 2 eV either way. Silica's is 9.9 eV against a measured 8.9 (Afanas'ev and Stesmans, 2000), and MgO's barriers on GaN are 2.3 eV for holes and 0.1 for electrons, against a measured 1.2 and 2.8 (Supardan and colleagues, 2019)."], "against_photoemission": "This very pair wasn't compared. In the check's SiO₂ on GaN, the barrier for holes is within 0.1 eV of the median of 2 series of measurements (whose values span 1.2 eV). This design may miss by another amount.", "quench_ps": 13.8, "partly_crystallised": false, "strongest_bragg_peak_of_the_cations": 0.2, "barriers_ev": {"electrons": 3.163, "holes": 0.447}, "r2scan_gap_at_one_k_point_ev": 1.657, "largest_force_left_ev_angstrom": 0.053, "structure_from_learned_potential": {"lattice_angstrom": [[9.567, 5.524, 0.0], [-9.567, 5.524, 0.0], [0.0, 0.0, 47.579]], "sites_fractional": [["Ga", 0.9955, 0.4898, 0.5904], ["Ga", 0.1638, 0.83, 0.5892], ["Ga", 0.0016, 0.9998, 0.5878], ["Ga", 0.1662, 0.3313, 0.5881], ["Ga", 0.334, 0.6775, 0.5912], ["Ga", 0.3367, 0.1639, 0.5901], ["Ga", 0.4982, 0.5019, 0.5893], ["Ga", 0.6693, 0.8412, 0.5923], ["Ga", 0.5177, 0.0025, 0.5893], ["Ga", 0.6701, 0.3401, 0.5876], ["Ga", 0.8347, 0.6668, 0.587], ["Ga", 0.814, 0.1502, 0.5877], ["N", 0.1613, 0.6597, 0.5772], ["N", 0.341, 0.9989, 0.5785], ["N", 0.1715, 0.165, 0.5765], ["N", 0.3315, 0.5055, 0.5777], ["N", 0.5011, 0.8296, 0.5755], ["N", 0.4982, 0.3338, 0.5768], ["N", 0.6645, 0.6674, 0.5768], ["N", 0.8353, 0.9968, 0.575], ["N", 0.6656, 0.1763, 0.5736], ["N", 0.8382, 0.503, 0.5752], ["N", 0.0024, 0.8343, 0.575], ["N", 0.9932, 0.3209, 0.5768], ["Ga", 0.1661, 0.6652, 0.5356], ["Ga", 0.335, 0.0001, 0.5358], ["Ga", 0.1674, 0.1661, 0.5348], ["Ga", 0.3336, 0.502, 0.5355], ["Ga", 0.5005, 0.8323, 0.535], ["Ga", 0.4997, 0.3333, 0.535], ["Ga", 0.6659, 0.6675, 0.5354], ["Ga", 0.8327, 0.9986, 0.5345], ["Ga", 0.6664, 0.1677, 0.5336], ["Ga", 0.8346, 0.5005, 0.5344], ["Ga", 0.0005, 0.8335, 0.5344], ["Ga", 0.9987, 0.3316, 0.5352], ["N", 0.0, 0.5, 0.5217], ["N", 0.1667, 0.8333, 0.5217], ["N", 0.0, 0.0, 0.5217], ["N", 0.1667, 0.3333, 0.5217], ["N", 0.3333, 0.6667, 0.5217], ["N", 0.3333, 0.1667, 0.5217], ["N", 0.5, 0.5, 0.5217], ["N", 0.6667, 0.8333, 0.5217], ["N", 0.5, 0.0, 0.5217], ["N", 0.6667, 0.3333, 0.5217], ["N", 0.8333, 0.6667, 0.5217], ["N", 0.8333, 0.1667, 0.5217], ["Ga", 0.0, 0.5, 0.4805], ["Ga", 0.1667, 0.8333, 0.4805], ["Ga", 0.0, 0.0, 0.4805], ["Ga", 0.1667, 0.3333, 0.4805], ["Ga", 0.3333, 0.6667, 0.4805], ["Ga", 0.3333, 0.1667, 0.4805], ["Ga", 0.5, 0.5, 0.4805], ["Ga", 0.6667, 0.8333, 0.4805], ["Ga", 0.5, 0.0, 0.4805], ["Ga", 0.6667, 0.3333, 0.4805], ["Ga", 0.8333, 0.6667, 0.4805], ["Ga", 0.8333, 0.1667, 0.4805], ["N", 0.1667, 0.6667, 0.4671], ["N", 0.3333, 1.0, 0.4671], ["N", 0.1667, 0.1667, 0.4671], ["N", 0.3333, 0.5, 0.4671], ["N", 0.5, 0.8333, 0.4671], ["N", 0.5, 0.3333, 0.4671], ["N", 0.6667, 0.6667, 0.4671], ["N", 0.8333, 1.0, 0.4671], ["N", 0.6667, 0.1667, 0.4671], ["N", 0.8333, 0.5, 0.4671], ["N", 0.0, 0.8333, 0.4671], ["N", 1.0, 0.3333, 0.4671], ["Ga", 0.1667, 0.6667, 0.4259], ["Ga", 0.3333, 1.0, 0.4259], ["Ga", 0.1667, 0.1667, 0.4259], ["Ga", 0.3333, 0.5, 0.4259], ["Ga", 0.5, 0.8333, 0.4259], ["Ga", 0.5, 0.3333, 0.4259], ["Ga", 0.6667, 0.6667, 0.4259], ["Ga", 0.8333, 1.0, 0.4259], ["Ga", 0.6667, 0.1667, 0.4259], ["Ga", 0.8333, 0.5, 0.4259], ["Ga", 0.0, 0.8333, 0.4259], ["Ga", 1.0, 0.3333, 0.4259], ["N", 0.0, 0.5, 0.4125], ["N", 0.1667, 0.8333, 0.4125], ["N", 0.0, 0.0, 0.4125], ["N", 0.1667, 0.3333, 0.4125], ["N", 0.3333, 0.6667, 0.4125], ["N", 0.3333, 0.1667, 0.4125], ["N", 0.5, 0.5, 0.4125], ["N", 0.6667, 0.8333, 0.4125], ["N", 0.5, 0.0, 0.4125], ["N", 0.6667, 0.3333, 0.4125], ["N", 0.8333, 0.6667, 0.4125], ["N", 0.8333, 0.1667, 0.4125], ["Ga", 0.0, 0.5, 0.3714], ["Ga", 0.1667, 0.8333, 0.3714], ["Ga", 0.0, 0.0, 0.3714], ["Ga", 0.1667, 0.3333, 0.3714], ["Ga", 0.3333, 0.6667, 0.3714], ["Ga", 0.3333, 0.1667, 0.3714], ["Ga", 0.5, 0.5, 0.3714], ["Ga", 0.6667, 0.8333, 0.3714], ["Ga", 0.5, 0.0, 0.3714], ["Ga", 0.6667, 0.3333, 0.3714], ["Ga", 0.8333, 0.6667, 0.3714], ["Ga", 0.8333, 0.1667, 0.3714], ["N", 0.1667, 0.6667, 0.3579], ["N", 0.3333, 1.0, 0.3579], ["N", 0.1667, 0.1667, 0.3579], ["N", 0.3333, 0.5, 0.3579], ["N", 0.5, 0.8333, 0.3579], ["N", 0.5, 0.3333, 0.3579], ["N", 0.6667, 0.6667, 0.3579], ["N", 0.8333, 1.0, 0.3579], ["N", 0.6667, 0.1667, 0.3579], ["N", 0.8333, 0.5, 0.3579], ["N", 0.0, 0.8333, 0.3579], ["N", 1.0, 0.3333, 0.3579], ["H", 0.3333, 1.0, 0.3365], ["H", 0.1667, 0.1667, 0.3365], ["H", 0.3333, 0.5, 0.3365], ["H", 0.5, 0.8333, 0.3365], ["H", 0.6667, 0.6667, 0.3365], ["H", 0.6667, 0.1667, 0.3365], ["H", 0.8333, 0.5, 0.3365], ["H", 0.0, 0.8333, 0.3365], ["H", 1.0, 0.3333, 0.3365], ["Ga", 0.0033, 0.4986, 0.0028], ["Ga", 0.168, 0.8268, 0.0031], ["Ga", 0.0034, 0.9985, 0.0021], ["Ga", 0.1705, 0.3376, 0.997], ["Ga", 0.3444, 0.6701, 0.9994], ["Ga", 0.3303, 0.1589, 0.9988], ["Ga", 0.5051, 0.4951, 0.9982], ["Ga", 0.6687, 0.8319, 0.0028], ["Ga", 0.5029, 0.9996, 0.0009], ["Ga", 0.6717, 0.3326, 0.0015], ["Ga", 0.8347, 0.6653, 0.9997], ["Ga", 0.8362, 0.1693, 1.0], ["N", 0.174, 0.6631, 0.0136], ["N", 0.335, 0.9979, 0.0137], ["N", 0.1698, 0.1696, 0.0125], ["N", 0.3406, 0.5009, 0.0116], ["N", 0.5029, 0.834, 0.015], ["N", 0.4989, 0.3249, 0.0125], ["N", 0.6673, 0.6632, 0.0136], ["N", 0.8375, 0.0024, 0.013], ["N", 0.669, 0.1664, 0.0139], ["N", 0.8359, 0.5008, 0.0145], ["N", 0.9997, 0.8292, 0.0145], ["N", 0.0049, 0.3318, 0.014], ["Ga", 0.1683, 0.666, 0.055], ["Ga", 0.3342, 0.0008, 0.0548], ["Ga", 0.1679, 0.1684, 0.0541], ["Ga", 0.3344, 0.5, 0.0536], ["Ga", 0.4996, 0.833, 0.0553], ["Ga", 0.4993, 0.332, 0.0542], ["Ga", 0.6664, 0.6653, 0.0546], ["Ga", 0.8341, 0.001, 0.0547], ["Ga", 0.6671, 0.1666, 0.0549], ["Ga", 0.8336, 0.5005, 0.0552], ["Ga", 0.9991, 0.8322, 0.0552], ["Ga", 0.0013, 0.3325, 0.0547], ["N", 0.0, 0.5, 0.068], ["N", 0.1667, 0.8333, 0.068], ["N", 0.0, 0.0, 0.068], ["N", 0.1667, 0.3333, 0.068], ["N", 0.3333, 0.6667, 0.068], ["N", 0.3333, 0.1667, 0.068], ["N", 0.5, 0.5, 0.068], ["N", 0.6667, 0.8333, 0.068], ["N", 0.5, 0.0, 0.068], ["N", 0.6667, 0.3333, 0.068], ["N", 0.8333, 0.6667, 0.068], ["N", 0.8333, 0.1667, 0.068], ["Ga", 0.0, 0.5, 0.1092], ["Ga", 0.1667, 0.8333, 0.1092], ["Ga", 0.0, 0.0, 0.1092], ["Ga", 0.1667, 0.3333, 0.1092], ["Ga", 0.3333, 0.6667, 0.1092], ["Ga", 0.3333, 0.1667, 0.1092], ["Ga", 0.5, 0.5, 0.1092], ["Ga", 0.6667, 0.8333, 0.1092], ["Ga", 0.5, 0.0, 0.1092], ["Ga", 0.6667, 0.3333, 0.1092], ["Ga", 0.8333, 0.6667, 0.1092], ["Ga", 0.8333, 0.1667, 0.1092], ["N", 0.1667, 0.6667, 0.1226], ["N", 0.3333, 1.0, 0.1226], ["N", 0.1667, 0.1667, 0.1226], ["N", 0.3333, 0.5, 0.1226], ["N", 0.5, 0.8333, 0.1226], ["N", 0.5, 0.3333, 0.1226], ["N", 0.6667, 0.6667, 0.1226], ["N", 0.8333, 1.0, 0.1226], ["N", 0.6667, 0.1667, 0.1226], ["N", 0.8333, 0.5, 0.1226], ["N", 0.0, 0.8333, 0.1226], ["N", 1.0, 0.3333, 0.1226], ["Ga", 0.1667, 0.6667, 0.1638], ["Ga", 0.3333, 1.0, 0.1638], ["Ga", 0.1667, 0.1667, 0.1638], ["Ga", 0.3333, 0.5, 0.1638], ["Ga", 0.5, 0.8333, 0.1638], ["Ga", 0.5, 0.3333, 0.1638], ["Ga", 0.6667, 0.6667, 0.1638], ["Ga", 0.8333, 1.0, 0.1638], ["Ga", 0.6667, 0.1667, 0.1638], ["Ga", 0.8333, 0.5, 0.1638], ["Ga", 0.0, 0.8333, 0.1638], ["Ga", 1.0, 0.3333, 0.1638], ["N", 0.0, 0.5, 0.1772], ["N", 0.1667, 0.8333, 0.1772], ["N", 0.0, 0.0, 0.1772], ["N", 0.1667, 0.3333, 0.1772], ["N", 0.3333, 0.6667, 0.1772], ["N", 0.3333, 0.1667, 0.1772], ["N", 0.5, 0.5, 0.1772], ["N", 0.6667, 0.8333, 0.1772], ["N", 0.5, 0.0, 0.1772], ["N", 0.6667, 0.3333, 0.1772], ["N", 0.8333, 0.6667, 0.1772], ["N", 0.8333, 0.1667, 0.1772], ["Ga", 0.0, 0.5, 0.2183], ["Ga", 0.1667, 0.8333, 0.2183], ["Ga", 0.0, 0.0, 0.2183], ["Ga", 0.1667, 0.3333, 0.2183], ["Ga", 0.3333, 0.6667, 0.2183], ["Ga", 0.3333, 0.1667, 0.2183], ["Ga", 0.5, 0.5, 0.2183], ["Ga", 0.6667, 0.8333, 0.2183], ["Ga", 0.5, 0.0, 0.2183], ["Ga", 0.6667, 0.3333, 0.2183], ["Ga", 0.8333, 0.6667, 0.2183], ["Ga", 0.8333, 0.1667, 0.2183], ["N", 0.1667, 0.6667, 0.2318], ["N", 0.3333, 1.0, 0.2318], ["N", 0.1667, 0.1667, 0.2318], ["N", 0.3333, 0.5, 0.2318], ["N", 0.5, 0.8333, 0.2318], ["N", 0.5, 0.3333, 0.2318], ["N", 0.6667, 0.6667, 0.2318], ["N", 0.8333, 1.0, 0.2318], ["N", 0.6667, 0.1667, 0.2318], ["N", 0.8333, 0.5, 0.2318], ["N", 0.0, 0.8333, 0.2318], ["N", 1.0, 0.3333, 0.2318], ["H", 0.3333, 1.0, 0.2532], ["H", 0.1667, 0.1667, 0.2532], ["H", 0.3333, 0.5, 0.2532], ["H", 0.5, 0.8333, 0.2532], ["H", 0.6667, 0.6667, 0.2532], ["H", 0.6667, 0.1667, 0.2532], ["H", 0.8333, 0.5, 0.2532], ["H", 0.0, 0.8333, 0.2532], ["H", 1.0, 0.3333, 0.2532], ["O", 0.6859, 0.2068, 0.8648], ["Si", 0.8226, 0.3627, 0.6454], ["Si", 0.6921, 0.7653, 0.8673], ["Si", 0.3794, 0.5096, 0.874], ["Si", 0.7089, 0.5836, 0.8179], ["O", 0.1574, 0.8273, 0.6273], ["O", 0.8186, 0.0015, 0.6807], ["O", 0.11, 0.9274, 0.9187], ["O", 0.8042, 0.518, 0.8276], ["O", 0.829, 0.1492, 0.813], ["O", 0.7858, 0.2123, 0.6587], ["Pr", 0.6677, 0.514, 0.6627], ["O", 0.8363, 0.2051, 0.9619], ["O", 0.6862, 0.4804, 0.915], ["Si", 0.5925, 0.3745, 0.749], ["Pr", 0.2551, 0.1425, 0.8372], ["Pr", 0.7265, 0.9085, 0.8031], ["O", 0.5398, 0.2675, 0.6719], ["O", 0.9738, 0.9788, 0.6265], ["Si", 0.4131, 0.4809, 0.8116], ["O", 0.3753, 0.8303, 0.7355], ["O", 0.5162, 0.9873, 0.9628], ["O", 0.5979, 0.02, 0.7084], ["O", 0.8045, 0.7778, 0.89], ["O", 0.144, 0.9873, 0.8036], ["Pr", 0.7272, 0.2628, 0.7089], ["O", 0.8278, 0.457, 0.6722], ["O", 0.9978, 0.1294, 0.9073], ["O", 0.5382, 0.6393, 0.8765], ["O", 0.0604, 0.0761, 0.695], ["O", 0.2992, 0.8453, 0.912], ["Si", 0.4027, 0.9106, 0.8183], ["O", 0.2445, 0.7799, 0.677], ["Pr", 0.9142, 0.5501, 0.7731], ["O", 0.4217, 0.0637, 0.8258], ["O", 0.3104, 0.3432, 0.6749], ["O", 0.3931, 0.83, 0.8483], ["O", 0.7032, 0.9154, 0.8603], ["O", 0.4157, 0.0025, 0.6465], ["O", 0.0702, 0.7004, 0.8861], ["Pr", 0.2208, 0.2507, 0.9242], ["O", 0.9939, 0.4887, 0.964], ["Si", 0.3992, 0.1286, 0.6622], ["Pr", 0.822, 0.4756, 0.8794], ["Pr", 0.297, 0.6404, 0.7676], ["O", 0.9952, 0.3496, 0.7007], ["O", 0.1777, 0.0406, 0.7482], ["O", 0.6583, 0.8437, 0.9644], ["O", 0.5805, 0.8847, 0.9181], ["Si", 0.6821, 0.4959, 0.9478], ["O", 0.3805, 0.7105, 0.9596], ["O", 0.2742, 0.7867, 0.8012], ["Si", 0.1463, 0.9522, 0.9522], ["Si", 0.9077, 0.936, 0.6949], ["O", 0.6992, 0.3635, 0.626], ["O", 0.554, 0.964, 0.8038], ["O", 0.7305, 0.7195, 0.8367], ["Pr", 0.1886, 0.8498, 0.7186], ["O", 0.8048, 0.6432, 0.9611], ["O", 0.4892, 0.4398, 0.7468], ["O", 0.2556, 0.9862, 0.8731], ["O", 0.3402, 0.5096, 0.8401], ["Pr", 0.177, 0.6094, 0.9276], ["Si", 0.2802, 0.8286, 0.6454], ["Pr", 0.5088, 0.9851, 0.8826], ["Si", 0.0427, 0.412, 0.7321], ["O", 0.5443, 0.4631, 0.8232], ["O", 0.4753, 0.4651, 0.6291], ["O", 0.6667, 0.0219, 0.6141], ["O", 0.9674, 0.4275, 0.6278], ["O", 0.7179, 0.3664, 0.9609], ["O", 0.3602, 0.7574, 0.6283], ["O", 0.9817, 0.4216, 0.8589], ["Si", 0.8599, 0.3511, 0.9495], ["O", 0.2703, 0.5438, 0.8905], ["O", 0.3377, 0.188, 0.6339], ["O", 0.5138, 0.2277, 0.7324], ["O", 0.6142, 0.8662, 0.7548], ["O", 0.2968, 0.3336, 0.7994], ["O", 0.7501, 0.6496, 0.7868], ["Pr", 0.6628, 0.2165, 0.8151], ["O", 0.0921, 0.5794, 0.7362], ["O", 0.1656, 0.3859, 0.7446], ["O", 0.0981, 0.4993, 0.7972], ["O", 0.1865, 0.3619, 0.9588], ["Pr", 0.1712, 0.6068, 0.8422], ["O", 0.5315, 0.4599, 0.961], ["Si", 0.3303, 0.3358, 0.642], ["O", 0.0709, 0.1842, 0.8375], ["Pr", 0.0147, 0.2223, 0.6659], ["O", 0.6583, 0.3594, 0.7784], ["O", 0.8954, 0.379, 0.9168], ["O", 0.2964, 0.0621, 0.6884], ["Pr", 0.8384, 0.9185, 0.9263], ["O", 0.8645, 0.8448, 0.7225], ["Pr", 0.6033, 0.9293, 0.6616], ["Si", 0.5356, 0.8749, 0.7262], ["O", 0.1522, 0.82, 0.9644], ["O", 0.3514, 0.3573, 0.8828], ["O", 0.8375, 0.6805, 0.626], ["Pr", 0.0497, 0.2519, 0.7913], ["O", 0.6985, 0.807, 0.6315], ["O", 0.7348, 0.4862, 0.7308], ["O", 0.5455, 0.7625, 0.705], ["O", 0.2828, 0.106, 0.9595], ["Pr", 0.9118, 0.1906, 0.8657], ["Si", 0.5283, 0.8577, 0.9504], ["Pr", 0.2911, 0.2359, 0.7216], ["O", 0.1921, 0.3213, 0.6267], ["Pr", 0.6655, 0.6866, 0.7432], ["O", 0.8781, 0.8093, 0.6712], ["Si", 0.8552, 0.8279, 0.6381], ["Si", 0.0664, 0.9464, 0.7735], ["O", 0.8976, 0.3302, 0.7507], ["Si", 0.1788, 0.8627, 0.8954], ["O", 0.0152, 0.9728, 0.9632], ["O", 0.0281, 0.7878, 0.7628], ["O", 0.472, 0.62, 0.7927], ["O", 0.9405, 0.9869, 0.7772]]}, "structure_after_r2scan": {"lattice_angstrom": [[9.567, 5.524, 0.0], [-9.567, 5.524, 0.0], [0.0, 0.0, 47.579]], "sites_fractional": [["Ga", 0.9943, 0.49, 0.5904], ["Ga", 0.1629, 0.8303, 0.5895], ["Ga", 0.0001, 0.9992, 0.5884], ["Ga", 0.1643, 0.3311, 0.5884], ["Ga", 0.3338, 0.6786, 0.5915], ["Ga", 0.3354, 0.1644, 0.5907], ["Ga", 0.4973, 0.5022, 0.5904], ["Ga", 0.6678, 0.8431, 0.5933], ["Ga", 0.5164, 0.0025, 0.5899], ["Ga", 0.6688, 0.3404, 0.5881], ["Ga", 0.8331, 0.667, 0.5882], ["Ga", 0.8128, 0.1503, 0.5884], ["N", 0.1609, 0.6602, 0.5772], ["N", 0.34, 0.9998, 0.5786], ["N", 0.1704, 0.1648, 0.5766], ["N", 0.3308, 0.5056, 0.5779], ["N", 0.5004, 0.8303, 0.5754], ["N", 0.4969, 0.3345, 0.5771], ["N", 0.6632, 0.6675, 0.5773], ["N", 0.8341, 0.9969, 0.5752], ["N", 0.6648, 0.1767, 0.5738], ["N", 0.8372, 0.504, 0.5754], ["N", 0.0009, 0.8338, 0.5753], ["N", 0.9924, 0.3212, 0.5768], ["Ga", 0.1661, 0.6653, 0.5358], ["Ga", 0.3351, 0.0004, 0.5361], ["Ga", 0.1671, 0.1659, 0.5352], ["Ga", 0.3338, 0.5022, 0.5359], ["Ga", 0.5007, 0.8325, 0.5352], ["Ga", 0.4996, 0.3335, 0.5355], ["Ga", 0.6658, 0.6675, 0.536], ["Ga", 0.8326, 0.9987, 0.5349], ["Ga", 0.6663, 0.1679, 0.534], ["Ga", 0.8345, 0.5009, 0.5348], ["Ga", 0.0001, 0.8332, 0.5348], ["Ga", 0.9984, 0.3313, 0.5354], ["N", 0.0, 0.5, 0.5217], ["N", 0.1667, 0.8333, 0.5217], ["N", 0.0, 0.0, 0.5217], ["N", 0.1667, 0.3333, 0.5217], ["N", 0.3333, 0.6667, 0.5217], ["N", 0.3333, 0.1667, 0.5217], ["N", 0.5, 0.5, 0.5217], ["N", 0.6667, 0.8333, 0.5217], ["N", 0.5, 0.0, 0.5217], ["N", 0.6667, 0.3333, 0.5217], ["N", 0.8333, 0.6667, 0.5217], ["N", 0.8333, 0.1667, 0.5217], ["Ga", 0.0, 0.5, 0.4805], ["Ga", 0.1667, 0.8333, 0.4805], ["Ga", 0.0, 0.0, 0.4805], ["Ga", 0.1667, 0.3333, 0.4805], ["Ga", 0.3333, 0.6667, 0.4805], ["Ga", 0.3333, 0.1667, 0.4805], ["Ga", 0.5, 0.5, 0.4805], ["Ga", 0.6667, 0.8333, 0.4805], ["Ga", 0.5, 0.0, 0.4805], ["Ga", 0.6667, 0.3333, 0.4805], ["Ga", 0.8333, 0.6667, 0.4805], ["Ga", 0.8333, 0.1667, 0.4805], ["N", 0.1667, 0.6667, 0.4671], ["N", 0.3333, 1.0, 0.4671], ["N", 0.1667, 0.1667, 0.4671], ["N", 0.3333, 0.5, 0.4671], ["N", 0.5, 0.8333, 0.4671], ["N", 0.5, 0.3333, 0.4671], ["N", 0.6667, 0.6667, 0.4671], ["N", 0.8333, 1.0, 0.4671], ["N", 0.6667, 0.1667, 0.4671], ["N", 0.8333, 0.5, 0.4671], ["N", 0.0, 0.8333, 0.4671], ["N", 1.0, 0.3333, 0.4671], ["Ga", 0.1667, 0.6667, 0.4259], ["Ga", 0.3333, 1.0, 0.4259], ["Ga", 0.1667, 0.1667, 0.4259], ["Ga", 0.3333, 0.5, 0.4259], ["Ga", 0.5, 0.8333, 0.4259], ["Ga", 0.5, 0.3333, 0.4259], ["Ga", 0.6667, 0.6667, 0.4259], ["Ga", 0.8333, 1.0, 0.4259], ["Ga", 0.6667, 0.1667, 0.4259], ["Ga", 0.8333, 0.5, 0.4259], ["Ga", 0.0, 0.8333, 0.4259], ["Ga", 1.0, 0.3333, 0.4259], ["N", 0.0, 0.5, 0.4125], ["N", 0.1667, 0.8333, 0.4125], ["N", 0.0, 0.0, 0.4125], ["N", 0.1667, 0.3333, 0.4125], ["N", 0.3333, 0.6667, 0.4125], ["N", 0.3333, 0.1667, 0.4125], ["N", 0.5, 0.5, 0.4125], ["N", 0.6667, 0.8333, 0.4125], ["N", 0.5, 0.0, 0.4125], ["N", 0.6667, 0.3333, 0.4125], ["N", 0.8333, 0.6667, 0.4125], ["N", 0.8333, 0.1667, 0.4125], ["Ga", 0.0, 0.5, 0.3714], ["Ga", 0.1667, 0.8333, 0.3714], ["Ga", 0.0, 0.0, 0.3714], ["Ga", 0.1667, 0.3333, 0.3714], ["Ga", 0.3333, 0.6667, 0.3714], ["Ga", 0.3333, 0.1667, 0.3714], ["Ga", 0.5, 0.5, 0.3714], ["Ga", 0.6667, 0.8333, 0.3714], ["Ga", 0.5, 0.0, 0.3714], ["Ga", 0.6667, 0.3333, 0.3714], ["Ga", 0.8333, 0.6667, 0.3714], ["Ga", 0.8333, 0.1667, 0.3714], ["N", 0.1667, 0.6667, 0.3579], ["N", 0.3333, 1.0, 0.3579], ["N", 0.1667, 0.1667, 0.3579], ["N", 0.3333, 0.5, 0.3579], ["N", 0.5, 0.8333, 0.3579], ["N", 0.5, 0.3333, 0.3579], ["N", 0.6667, 0.6667, 0.3579], ["N", 0.8333, 1.0, 0.3579], ["N", 0.6667, 0.1667, 0.3579], ["N", 0.8333, 0.5, 0.3579], ["N", 0.0, 0.8333, 0.3579], ["N", 1.0, 0.3333, 0.3579], ["H", 0.3333, 1.0, 0.3365], ["H", 0.1667, 0.1667, 0.3365], ["H", 0.3333, 0.5, 0.3365], ["H", 0.5, 0.8333, 0.3365], ["H", 0.6667, 0.6667, 0.3365], ["H", 0.6667, 0.1667, 0.3365], ["H", 0.8333, 0.5, 0.3365], ["H", 0.0, 0.8333, 0.3365], ["H", 1.0, 0.3333, 0.3365], ["Ga", 0.0028, 0.5012, 0.0023], ["Ga", 0.1661, 0.8294, 0.002], ["Ga", 1.0, 0.0006, 0.0022], ["Ga", 0.1687, 0.3371, 0.9965], ["Ga", 0.341, 0.6716, 0.9983], ["Ga", 0.3274, 0.161, 0.9982], ["Ga", 0.5035, 0.498, 0.9983], ["Ga", 0.6663, 0.8335, 0.0023], ["Ga", 0.5013, 0.0016, 0.0009], ["Ga", 0.6698, 0.3354, 0.0008], ["Ga", 0.8338, 0.6679, 0.9994], ["Ga", 0.8352, 0.1738, 0.9991], ["N", 0.1727, 0.6666, 0.0133], ["N", 0.3328, 0.9997, 0.0134], ["N", 0.1677, 0.17, 0.0129], ["N", 0.3385, 0.5032, 0.0114], ["N", 0.5001, 0.8344, 0.0148], ["N", 0.4971, 0.3265, 0.0123], ["N", 0.6669, 0.6661, 0.0136], ["N", 0.8344, 0.0053, 0.0129], ["N", 0.6678, 0.1693, 0.0137], ["N", 0.8348, 0.5026, 0.0142], ["N", 0.9987, 0.8315, 0.0144], ["N", 0.004, 0.3343, 0.0137], ["Ga", 0.1683, 0.6666, 0.0546], ["Ga", 0.3337, 0.0009, 0.0544], ["Ga", 0.1677, 0.1685, 0.054], ["Ga", 0.334, 0.5005, 0.0532], ["Ga", 0.4991, 0.8329, 0.055], ["Ga", 0.4991, 0.3319, 0.0539], ["Ga", 0.6665, 0.6659, 0.0544], ["Ga", 0.8335, 0.0015, 0.0544], ["Ga", 0.6671, 0.1672, 0.0546], ["Ga", 0.8334, 0.5008, 0.0548], ["Ga", 0.999, 0.8323, 0.055], ["Ga", 0.0012, 0.3328, 0.0543], ["N", 0.0, 0.5, 0.068], ["N", 0.1667, 0.8333, 0.068], ["N", 0.0, 0.0, 0.068], ["N", 0.1667, 0.3333, 0.068], ["N", 0.3333, 0.6667, 0.068], ["N", 0.3333, 0.1667, 0.068], ["N", 0.5, 0.5, 0.068], ["N", 0.6667, 0.8333, 0.068], ["N", 0.5, 0.0, 0.068], ["N", 0.6667, 0.3333, 0.068], ["N", 0.8333, 0.6667, 0.068], ["N", 0.8333, 0.1667, 0.068], ["Ga", 0.0, 0.5, 0.1092], ["Ga", 0.1667, 0.8333, 0.1092], ["Ga", 0.0, 0.0, 0.1092], ["Ga", 0.1667, 0.3333, 0.1092], ["Ga", 0.3333, 0.6667, 0.1092], ["Ga", 0.3333, 0.1667, 0.1092], ["Ga", 0.5, 0.5, 0.1092], ["Ga", 0.6667, 0.8333, 0.1092], ["Ga", 0.5, 0.0, 0.1092], ["Ga", 0.6667, 0.3333, 0.1092], ["Ga", 0.8333, 0.6667, 0.1092], ["Ga", 0.8333, 0.1667, 0.1092], ["N", 0.1667, 0.6667, 0.1226], ["N", 0.3333, 1.0, 0.1226], ["N", 0.1667, 0.1667, 0.1226], ["N", 0.3333, 0.5, 0.1226], ["N", 0.5, 0.8333, 0.1226], ["N", 0.5, 0.3333, 0.1226], ["N", 0.6667, 0.6667, 0.1226], ["N", 0.8333, 1.0, 0.1226], ["N", 0.6667, 0.1667, 0.1226], ["N", 0.8333, 0.5, 0.1226], ["N", 0.0, 0.8333, 0.1226], ["N", 1.0, 0.3333, 0.1226], ["Ga", 0.1667, 0.6667, 0.1638], ["Ga", 0.3333, 1.0, 0.1638], ["Ga", 0.1667, 0.1667, 0.1638], ["Ga", 0.3333, 0.5, 0.1638], ["Ga", 0.5, 0.8333, 0.1638], ["Ga", 0.5, 0.3333, 0.1638], ["Ga", 0.6667, 0.6667, 0.1638], ["Ga", 0.8333, 1.0, 0.1638], ["Ga", 0.6667, 0.1667, 0.1638], ["Ga", 0.8333, 0.5, 0.1638], ["Ga", 0.0, 0.8333, 0.1638], ["Ga", 1.0, 0.3333, 0.1638], ["N", 0.0, 0.5, 0.1772], ["N", 0.1667, 0.8333, 0.1772], ["N", 0.0, 0.0, 0.1772], ["N", 0.1667, 0.3333, 0.1772], ["N", 0.3333, 0.6667, 0.1772], ["N", 0.3333, 0.1667, 0.1772], ["N", 0.5, 0.5, 0.1772], ["N", 0.6667, 0.8333, 0.1772], ["N", 0.5, 0.0, 0.1772], ["N", 0.6667, 0.3333, 0.1772], ["N", 0.8333, 0.6667, 0.1772], ["N", 0.8333, 0.1667, 0.1772], ["Ga", 0.0, 0.5, 0.2183], ["Ga", 0.1667, 0.8333, 0.2183], ["Ga", 0.0, 0.0, 0.2183], ["Ga", 0.1667, 0.3333, 0.2183], ["Ga", 0.3333, 0.6667, 0.2183], ["Ga", 0.3333, 0.1667, 0.2183], ["Ga", 0.5, 0.5, 0.2183], ["Ga", 0.6667, 0.8333, 0.2183], ["Ga", 0.5, 0.0, 0.2183], ["Ga", 0.6667, 0.3333, 0.2183], ["Ga", 0.8333, 0.6667, 0.2183], ["Ga", 0.8333, 0.1667, 0.2183], ["N", 0.1667, 0.6667, 0.2318], ["N", 0.3333, 1.0, 0.2318], ["N", 0.1667, 0.1667, 0.2318], ["N", 0.3333, 0.5, 0.2318], ["N", 0.5, 0.8333, 0.2318], ["N", 0.5, 0.3333, 0.2318], ["N", 0.6667, 0.6667, 0.2318], ["N", 0.8333, 1.0, 0.2318], ["N", 0.6667, 0.1667, 0.2318], ["N", 0.8333, 0.5, 0.2318], ["N", 0.0, 0.8333, 0.2318], ["N", 1.0, 0.3333, 0.2318], ["H", 0.3333, 1.0, 0.2532], ["H", 0.1667, 0.1667, 0.2532], ["H", 0.3333, 0.5, 0.2532], ["H", 0.5, 0.8333, 0.2532], ["H", 0.6667, 0.6667, 0.2532], ["H", 0.6667, 0.1667, 0.2532], ["H", 0.8333, 0.5, 0.2532], ["H", 0.0, 0.8333, 0.2532], ["H", 1.0, 0.3333, 0.2532], ["O", 0.6678, 0.2219, 0.8639], ["Si", 0.8212, 0.3664, 0.6454], ["Si", 0.6741, 0.7829, 0.8659], ["Si", 0.3594, 0.5327, 0.8728], ["Si", 0.6932, 0.6049, 0.8167], ["O", 0.1555, 0.8282, 0.6275], ["O", 0.8155, 0.006, 0.6781], ["O", 0.0958, 0.939, 0.9187], ["O", 0.789, 0.5409, 0.8275], ["O", 0.809, 0.1697, 0.8095], ["O", 0.7821, 0.2159, 0.6588], ["Pr", 0.6675, 0.5178, 0.665], ["O", 0.8343, 0.2159, 0.9614], ["O", 0.6808, 0.4914, 0.9147], ["Si", 0.5812, 0.3795, 0.7462], ["Pr", 0.2107, 0.126, 0.8323], ["Pr", 0.7235, 0.9333, 0.8005], ["O", 0.5347, 0.2714, 0.672], ["O", 0.9696, 0.9781, 0.6268], ["Si", 0.3915, 0.4858, 0.8105], ["O", 0.3662, 0.8498, 0.7358], ["O", 0.5132, 0.99, 0.963], ["O", 0.5983, 0.0292, 0.7082], ["O", 0.7887, 0.7918, 0.8874], ["O", 0.0915, 0.9485, 0.8036], ["Pr", 0.7244, 0.2721, 0.7081], ["O", 0.8307, 0.463, 0.672], ["O", 0.9737, 0.1336, 0.9059], ["O", 0.5212, 0.6563, 0.8753], ["O", 0.0483, 0.076, 0.6975], ["O", 0.2943, 0.876, 0.91], ["Si", 0.3833, 0.9262, 0.8175], ["O", 0.2485, 0.7841, 0.6771], ["Pr", 0.902, 0.5643, 0.7726], ["O", 0.3964, 0.08, 0.8201], ["O", 0.2962, 0.3387, 0.6751], ["O", 0.3632, 0.8547, 0.8488], ["O", 0.6821, 0.9336, 0.8606], ["O", 0.415, 0.0076, 0.6463], ["O", 0.0619, 0.7181, 0.8858], ["Pr", 0.1993, 0.2413, 0.9215], ["O", 0.9971, 0.4978, 0.9636], ["Si", 0.3958, 0.1316, 0.6622], ["Pr", 0.802, 0.4734, 0.8772], ["Pr", 0.2792, 0.6575, 0.7675], ["O", 0.9955, 0.3622, 0.6998], ["O", 0.1763, 0.0429, 0.7497], ["O", 0.6505, 0.8425, 0.964], ["O", 0.5766, 0.8906, 0.9181], ["Si", 0.6815, 0.5049, 0.9475], ["O", 0.3698, 0.7146, 0.9584], ["O", 0.2578, 0.7985, 0.8006], ["Si", 0.1357, 0.957, 0.9519], ["Si", 0.8938, 0.9381, 0.6958], ["O", 0.6974, 0.3676, 0.6262], ["O", 0.5383, 0.9736, 0.8058], ["O", 0.7079, 0.7431, 0.8341], ["Pr", 0.1742, 0.8513, 0.7179], ["O", 0.8071, 0.6511, 0.9608], ["O", 0.4682, 0.433, 0.7454], ["O", 0.2248, 0.0097, 0.872], ["O", 0.3237, 0.5283, 0.8382], ["Pr", 0.1615, 0.6346, 0.925], ["Si", 0.2797, 0.8321, 0.6456], ["Pr", 0.5091, 0.9925, 0.8826], ["Si", 0.0367, 0.4311, 0.7308], ["O", 0.5298, 0.4808, 0.8219], ["O", 0.47, 0.4666, 0.6302], ["O", 0.665, 0.0213, 0.6144], ["O", 0.9647, 0.4267, 0.6274], ["O", 0.718, 0.3758, 0.9605], ["O", 0.3624, 0.7648, 0.6278], ["O", 0.9683, 0.4311, 0.8584], ["Si", 0.8608, 0.363, 0.9488], ["O", 0.2579, 0.5832, 0.887], ["O", 0.3342, 0.1903, 0.6339], ["O", 0.5068, 0.2281, 0.7315], ["O", 0.5969, 0.8717, 0.7556], ["O", 0.2735, 0.3328, 0.8009], ["O", 0.7354, 0.6676, 0.7854], ["Pr", 0.6376, 0.2263, 0.8135], ["O", 0.0827, 0.598, 0.7342], ["O", 0.1571, 0.4086, 0.7456], ["O", 0.074, 0.5162, 0.7962], ["O", 0.1795, 0.3492, 0.9588], ["Pr", 0.1549, 0.6249, 0.8415], ["O", 0.5336, 0.4696, 0.9615], ["Si", 0.3238, 0.3363, 0.6426], ["O", 0.0348, 0.179, 0.8344], ["Pr", 0.0114, 0.2256, 0.6669], ["O", 0.6566, 0.379, 0.7756], ["O", 0.8939, 0.3976, 0.9162], ["O", 0.2879, 0.0637, 0.6875], ["Pr", 0.8278, 0.9215, 0.9257], ["O", 0.8276, 0.8465, 0.7226], ["Pr", 0.5954, 0.9312, 0.6626], ["Si", 0.5238, 0.8855, 0.7266], ["O", 0.1445, 0.8241, 0.9632], ["O", 0.3231, 0.3813, 0.8839], ["O", 0.8331, 0.682, 0.6271], ["Pr", 0.0315, 0.274, 0.7896], ["O", 0.6931, 0.8074, 0.6325], ["O", 0.7102, 0.4927, 0.7252], ["O", 0.5249, 0.7678, 0.7055], ["O", 0.2729, 0.1092, 0.9594], ["Pr", 0.893, 0.1989, 0.8644], ["Si", 0.5216, 0.8592, 0.9501], ["Pr", 0.2834, 0.2302, 0.7213], ["O", 0.1846, 0.3192, 0.6269], ["Pr", 0.6296, 0.6804, 0.743], ["O", 0.8755, 0.8124, 0.6724], ["Si", 0.8502, 0.8294, 0.6393], ["Si", 0.0448, 0.9478, 0.7714], ["O", 0.8875, 0.3503, 0.7483], ["Si", 0.1678, 0.8839, 0.8936], ["O", 0.0027, 0.9731, 0.9634], ["O", 0.0012, 0.7927, 0.7573], ["O", 0.4427, 0.6126, 0.7883], ["O", 0.9404, 0.0168, 0.7738]]}, "definitions": "The barrier for holes is the channel's valence edge less the insulator's, and that for electrons is the insulator's conduction edge less the channel's. By our own rule, the glass's valence edge passes over one filled level for every 20 anions, which in oxides usually puts it 0.2 to 0.7 eV under the highest, and with nitrogen can put it further. Its conduction edge passes over up to as many empty levels that are spread over fewer than ten atoms.", "run_times": ["r²SCAN and HSE06 on the channel's crystal in our DFT code (4 atoms): 11 s on 16 vCPUs (Intel Xeon).", "melt, quench and vibrations of the glass with PET-MAD, 6 runs (99 atoms): 2,233 to 3,428 s each on 4 vCPUs (AMD EPYC).", "r²SCAN relaxation of the glass in our DFT code, 6 runs (99 atoms): 174 to 683 s each on 16 vCPUs (AMD EPYC, Intel Xeon).", "levels of the glass in our DFT code, once with HSE06 and twice with dielectric-dependent PBE0, 6 runs (99 atoms): 172 to 386 s each on 16 vCPUs (AMD EPYC, Intel Xeon).", "melt and quench of the insulator on the channel with PET-MAD, 10 runs (287 atoms): 838 to 1,955 s each on 16 vCPUs (AMD EPYC, Intel Xeon).", "r²SCAN relaxation of the stack in our DFT code, 10 runs (377 atoms): 480 to 1,326 s each on 16 vCPUs (AMD EPYC, Intel Xeon)."]}